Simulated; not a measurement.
{"formula": "YSbBr6", "space_group": "C2", "property": "effective masses", "method": {"name": "r²SCAN+rVV10 without spin–orbit coupling or phonons, as the bare bands' conductivity masses, averaged over each edge's carriers at 300 K", "program": "The DFT code and BoltzTraP2 26.3.1", "known_error": "In our tests against HSE06 with spin–orbit coupling, r²SCAN's mean masses were 8% off for the electrons of 12 semiconductors and 13% off for the holes of nine, which were mostly too light."}, "notes": ["The layers lie in the ab plane.", "A carrier's mass is the harmonic mean over directions.", "The distance to the next band is the least at one k-point, among the states within 0.1 eV of the edge.", "Spin–orbit coupling on its heavy atoms can change the masses markedly.", "Coordinates of k are in the reciprocal axes of the conventional cell.", "The remaining notes are on the crystal's structure and ground state.", "The gap of a halide in r²SCAN+rVV10 is typically 25 to 35% too narrow, by our tests.", "With spin–orbit coupling a gap in r²SCAN+rVV10 is usually too narrow, so it needn't be nearer the real one than the gap without."], "values": {"electron_mass_mₑ": 1.6, "electron_masses_by_direction_mₑ": {"at 3° from [101]": 0.75, "along b": 3.5, "along [10−1]": 4.7}, "electron_mass_within_layers_mₑ": 2.4, "electron_density_of_states_mass_mₑ": 3.5, "effective_density_of_conduction_states_at_300_K_per_cm3": 1.6e+20, "conduction_bottom_at": "zone-boundary point k = (0.5, 0.5, −0.5)", "distance_to_the_next_conduction_band_eV": 0.03, "hole_mass_mₑ": 2.0, "hole_masses_by_direction_mₑ": {"at 17° from the normal to the bc plane": 1.2, "at 17° from c": 2.6, "along b": 3.4}, "hole_mass_within_layers_mₑ": 2.1, "hole_density_of_states_mass_mₑ": 3.8, "effective_density_of_valence_states_at_300_K_per_cm3": 1.9e+20, "valence_top_at": "near k = (0.24, 0, 0.27)", "distance_to_the_next_valence_band_eV": 0.78}, "structure": {"cell": {"a": 7.051, "b": 12.199, "c": 6.752, "beta": 110.18}, "sites": [["Y", "2a", 0, 0, 0], ["Sb", "2a", 0, 0.3328, 0], ["Br", "4c", 0.236, 0.1654, 0.2552], ["Br", "4c", 0.2452, 0.995, 0.7507], ["Br", "4c", 0.2468, 0.3388, 0.7505]], "relaxed_in": "r²SCAN+rVV10", "starting_structure": "a calculated one from the Open Quantum Materials Database"}, "ground_state": {"method": "r²SCAN+rVV10", "program": "dft", "energy_above_hull_meV_per_atom": 9, "magnetic_order": "none"}, "run_times": {"this_property": ["r²SCAN+rVV10 single point with band energies, 5 runs (8 atoms, 36 k-points): from 9 s (bands at 65 k-points) to 18 s (bands at 320 k-points) on 16 vCPUs (AMD EPYC), summing to 69 s.", "r²SCAN+rVV10 single point with band energies (8 atoms, 36 k-points, bands at 1 k-point): 8 s on 4 vCPUs (AMD EPYC).", "BoltzTraP2, band interpolation and Boltzmann transport (8 atoms, 4 bands, 563 irreducible k-points): 6 s on 4 vCPUs (AMD EPYC).", "Together these used 19 vCPU-minutes."]}}